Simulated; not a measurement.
{"molecule": "ZnFCl", "what": "The cross section and rate for the ionisation of chlorofluorozinc by electrons, with its polarisability, in the gas", "formula": "ClFZn", "about": "Each species is calculated as one molecule in vacuum, in its lowest form found. Molecules are chosen to fill series, and some have never been made.", "series": ["The ions of MFCl, in the gas", "The ions of ZnClX, in the gas", "The ions of ZnFX, in the gas", "The ions of ZnF₂₋ₙClₙ, in the gas"], "method": {"structure": "The lowest form found of the neutral, a singlet, from starts that the learned potential OrbMol-v2 proposed. It was relaxed in ωB97X-D3(BJ), in PySCF.", "cross_section": "The binary-encounter-Bethe (BEB) model of Kim and Rudd (Phys. Rev. A 50, 3954), a formula with no fitted constant, on the binding and kinetic energies of Hartree–Fock orbitals from PySCF 2.15.1. Those are in def2-TZVP. The level with the largest share (94%) of the orbital that ωB97X-D3(BJ)'s ion lacks is moved to ωB97M-V's vertical ionisation energy, as is any that lies above that, and the others keep Hartree–Fock's energies, which are often too deep. The rates depend strongly on those levels, so they're rougher than the peak. It's the total over all the ions that a collision gives, but leaves out excitation followed by autoionisation. Orbitals of like energies are listed together. Atoms beyond Ne have that basis uncontracted, and SBKJC core potentials, after Huo and Kim (Chem. Phys. Lett. 319, 576). Ionisation from those cores is left out.", "on_G₀W₀'s_levels": "The same sum, on ωB97X-D3(BJ)'s orbitals in that basis, with their binding energies from PySCF's G₀W₀ (density-fitted, by analytic continuation), and with no level moved. Each estimates a band of the photoelectron spectrum, without spin–orbit coupling, though beyond about 20 eV a real band often breaks up into satellites. Levels that DFT puts deeper than 40 eV only keep DFT's energies, and are marked so. A level's make-up is Löwdin's, in the free atoms' orbitals.", "dipole_and_polarisability": "ωB97M-V without its VV10 term, in PySCF, with all electrons in x2c-TZVPPall and diffuse functions. The polarisability is the electronic part alone, from the dipole in small static fields."}, "checks_against_measurements": ["On 13 measured peak cross sections of main-group molecules (etchants, CO2 and halides of Si, Ga, Ge and Sn), BEB on Hartree–Fock's levels is off by a mean of 1.54 Å² (20.6%), and it misses the limits that were set beforehand (20% in values, 50% in their differences, and 85% of those with the right sign). Its mean signed error is -9.8%, and its largest is 3.71 Å². Its differences between related molecules are 38% off, and 10 of the 11 that are clearly not zero have the right sign. On those 13, BEB on G₀W₀'s levels is off by 22.7%, and misses the limits too. On 7 more (alcohols, oxides of nitrogen and C2H2), which are too few to judge, the two are off by 12.5% and 20.6%, or 16.1% and 19.5% with a rough value for SiMe4.", "The rates, and the cross sections away from the peak, aren't checked.", "On 240 measured photoelectron bands up to 20 eV, of 50 small closed-shell molecules with no metal (matched in order), G₀W₀ is off by a mean of 0.24 eV (1.6%) and at most 1.0 eV, which passes the limit of 3% that was set beforehand. On 58 measured first bands of closed shells, many with heavy atoms, G₀W₀ is off by a mean of 0.15 eV (1.3%) and at most 0.5 eV, which passes the limit of 3% that was set beforehand. Radicals' aren't checked.", "On 16 measured polarisabilities (of hydrides, halides, three metallocenes and OsO4), ωB97M-V is off by a mean of 0.31 Å³ (3.6%), which passes the limit of 6% that was set beforehand, as do its trends. It had no case like this one, so this counts as unchecked."], "vertical_ionisation_energy_eV": {"ωB97M-V": 12.16, "PBE0-D3(BJ)": 11.99, "r²SCAN-D4": 11.75, "B2GP-PLYP-D3(BJ)": 12.13, "CCSD(T)": 12.16}, "Hartree–Fock_orbitals_[binding_eV,kinetic_eV,electrons]": [[12.7, 27.1, 4, "moved to the ionisation energy"], [14.1, 29.0, 2], [15.9, 87.3, 4], [16.3, 94.1, 2], [23.3, 268.2, 2], [23.6, 298.9, 8], [29.4, 21.9, 2], [40.8, 105.5, 2], [108.1, 151.1, 6], [160.3, 79.1, 2], [713.7, 1013.5, 2]], "BEB_cross_section_Å²": {"15 eV": 0.571, "20 eV": 1.92, "30 eV": 3.92, "50 eV": 5.83, "70 eV": 6.43, "100 eV": 6.53, "200 eV": 5.67, "500 eV": 3.72, "1000 eV": 2.4}, "its_peak": {"eV": 90, "Å²": 6.55}, "BEB_rate_coefficient_for_Maxwellian_electrons_m³_per_s": {"kT = 2 eV": {"value": 7.5e-17, "with_the_methods'_highest_and_lowest_ionisation_energies": [7.4e-17, 9.3e-17]}, "kT = 3 eV": {"value": 8.2e-16, "with_the_methods'_highest_and_lowest_ionisation_energies": [8.1e-16, 9.4e-16]}, "kT = 5 eV": {"value": 6.5e-15, "with_the_methods'_highest_and_lowest_ionisation_energies": [6.5e-15, 7.1e-15]}, "kT = 10 eV": {"value": 3.9e-14, "with_the_methods'_highest_and_lowest_ionisation_energies": [3.9e-14, 4.1e-14]}}, "on_G₀W₀'s_levels": {"G₀W₀_levels_[binding_eV,kinetic_eV,electrons,make-up]": [[12.3, 35.7, 4, "94% Cl 3p"], [13.7, 36.3, 2, "75% Cl 3p"], [14.1, 87.8, 4, "92% F 2p"], [14.8, 105.5, 2, "66% F 2p"], [19.1, 251.9, 2, "80% Zn 3d"], [19.2, 297.0, 8, "98% Zn 3d"], [25.3, 18.8, 2, "92% Cl 3s"], [35.2, 106.6, 2, "94% F 2s"], [92.2, 150.4, 6, "100% Zn 3p", "DFT's"], [139.5, 78.7, 2, "100% Zn 3s", "DFT's"], [672.5, 1012.9, 2, "100% F 1s", "DFT's"]], "BEB_cross_section_Å²": {"15 eV": 0.557, "20 eV": 1.97, "30 eV": 4.17, "50 eV": 6.27, "70 eV": 6.97, "100 eV": 7.14, "200 eV": 6.3, "500 eV": 4.18, "1000 eV": 2.71}, "its_peak": {"eV": 95, "Å²": 7.14}, "BEB_rate_coefficient_for_Maxwellian_electrons_m³_per_s": {"kT = 2 eV": 7.2e-17, "kT = 3 eV": 8.2e-16, "kT = 5 eV": 6.7e-15, "kT = 10 eV": 4.1e-14}, "agreement": "Its first level, at 12.25 eV, is within 1% of ωB97M-V's vertical ionisation energy without its spin–orbit shift. Its peak is 9% above that on Hartree–Fock's levels, and its rate at kT = 3 eV is 1% above theirs."}, "in_ωB97M-V": {"dipole_moment_D": 0.62, "mean_polarisability_Å³": 5.28}, "atoms_in_ωB97X-D3(BJ)_Å": "Zn 0.000 0.000 0.000; F -1.416 0.464 0.907; Cl 1.678 -0.558 -1.084", "run_times": ["ωB97X-D3(BJ) relaxations of a neutral species, with its vibrations, and its single points in four functionals and with spin–orbit coupling, and its ions at that structure, its Hartree–Fock orbitals and its dipole in small fields, in PySCF (3 atoms): 97 s on 4 vCPUs (AMD EPYC).", "ωB97X-D3(BJ) single points of a neutral and its cation, with the neutral's Hartree–Fock orbitals and G0W0 levels, in PySCF (3 atoms): 18 s on 4 vCPUs (AMD EPYC)."]}